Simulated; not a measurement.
{"formula": "Ca2CuSn3", "space_group": "Pmm2", "property": "plasma frequency and Fermi velocity", "method": {"name": "r²SCAN", "program": "The DFT code and BoltzTraP2 26.3.1", "known_error": "In our tests on 28 metals, its plasma frequencies missed the measured ones by 13% in the median and were mostly too high, most of all in the magnets Fe and FeSn, at 1.7 and 2.6 times the measured."}, "notes": ["BoltzTraP2 interpolated the bands from 219 irreducible k-points. The sums over the Fermi surface are at 300 K, without spin–orbit coupling. The plasma frequency is Drude's, unscreened. All electrons are taken to have one mean free path λ, which isn't calculated. Correlations that make electrons heavier are left out."], "structure": {"cell": {"a": 4.518, "b": 4.553, "c": 7.895}, "sites": [["Ca", "1a", 0, 0, 0], ["Ca", "1b", 0, 0.5, 0.4799], ["Cu", "1c", 0.5, 0, 0.2998], ["Sn", "1c", 0.5, 0, 0.6153], ["Sn", "1d", 0.5, 0.5, 0.1769], ["Sn", "1d", 0.5, 0.5, 0.8232]], "relaxed_in": "r²SCAN", "starting_structure": "a calculated one from the Alexandria database"}, "values": {"plasma_frequency_eV": 3.14, "rms_fermi_velocity_1e5_m_per_s": 5.98, "resistivity_times_mean_free_path_1e-16_ohm_m2": 31.0, "lowest_plasma_frequency_eV": 2.83, "highest_plasma_frequency_eV": 3.47, "resistivity_times_mean_free_path_along_best_axis_1e-16_ohm_m2": 26.6, "resistivity_times_mean_free_path_along_worst_axis_1e-16_ohm_m2": 35.6}, "ground_state": {"method": "r²SCAN", "program": "dft", "energy_above_hull_meV_per_atom": 81, "magnetic_order": "none"}, "notes_on_the_results": {"notes": ["The plasma frequency is 3.47 eV along a, 3.08 along c and 2.83 along b, with a root mean square of 3.14. On their own k-mesh, these sums have 0.29 states per eV and atom at the Fermi level.", "The resistivity times λ is 26.6 × 10⁻¹⁶ Ω m² along a, 32.2 along c and 35.6 along b, with a harmonic mean of 31.0."]}, "run_times": {"this_property": ["r²SCAN single point with band energies (6 atoms, 280 k-points, bands at 90 k-points): 18 s on 4 vCPUs (Intel Xeon).", "r²SCAN single point with band energies, 2 runs (6 atoms, 280 k-points): 13 s (bands at 219 k-points) and 16 s (bands at 320 k-points) on 16 vCPUs (Intel Xeon).", "BoltzTraP2, band interpolation and Boltzmann transport, 2 runs (6 atoms, 5 bands): 6 s (90 irreducible k-points) and 7 s (219 irreducible k-points) on 4 vCPUs (AMD EPYC).", "Together these used 9.8 vCPU-minutes."]}}